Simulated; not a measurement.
{"material": "amorphous Si₄₀Ge₂₈W₂₄Ti₈ oxide", "family": "optical oxide films and glasses", "design": {"base": "Si", "second": "Ge", "second_percent": 28, "third": "Ti", "third_percent": 8, "fourth": "W", "fourth_percent": 24}, "nominal_atomic_percent": {"Ge": 8.64, "O": 69.14, "Si": 12.35, "Ti": 2.47, "W": 7.41}, "method": "One cell of this glass, which learned potentials quenched from the melt and DFT then relaxed. One cell's values scatter about the glass's. Springs kept the hot anions from pairing. So fast a quench leaves more disorder than a real glass has, and the composition may really crystallise or unmix. VASP then calculated the cells in r²SCAN+rVV10 at one k-point, without spin. A cell counts as relaxed if no force is over 0.15 eV/Å. A learned potential proposes how the ions follow a strain or a field, and directions in which it slides are pinned. That can leave one cell's modulus a fifth too high. The moduli are Voigt's averages, an upper bound. Neighbours are counted within 1.32 times the cation's usual distance to its three nearest anions, and their means are over the cations. The mean bond length averages each kind of bond's median. The formation energy is from the elements' crystals and molecules, whose runs had their own cutoff and k-meshes, with no correction. The electrons' responses are plain r²SCAN's. The spectrum is of independent electrons on a finer mesh, with the empty bands raised by HSE06's shift. Tauc's line is fitted where α is 30,000 to 200,000 per cm, and no gap is given where it ends well below the cells' lowest transitions. The index is at 633 nm, from ε∞ in a finite field, with that spectrum's dispersion.", "check_against_measurements": {"summary": "Against measurements on dense films and bulk glasses of oxides and oxynitrides, this method's mean error, and its root-mean-square error in a change, were: density 1% low and 5% (45 cases); Young's modulus 18% low and 21% (29 cases); index 1% high and 3% (34 cases); dielectric constant κ 3% low and 37% (76 cases); Tauc gap 13% low and 23% (31 cases, and 1 with no value). Over amorphous materials of all sorts, they were 1% high and 2% for 50 bond lengths, and 1% high and 13% for 53 coordination numbers. No formation energy or thermal conductivity was compared.", "properties": {"density": {"bar": "met", "least_change_taken_as_resolved": "12%"}, "Young's modulus": {"bar": "missed, with an error in a change of 21% (23% among films), against a bar of 11% and 64% for predicting no change", "least_change_taken_as_resolved": "26%"}, "refractive index": {"bar": "missed, with an error in a change of 4.1% among films, against a bar of 3.5% and 19% for predicting no change", "least_change_taken_as_resolved": "7%"}, "dielectric constant κ": {"bar": "missed, with an error in a change of 37% (45% among films), against a bar of 15% and 90% for predicting no change", "least_change_taken_as_resolved": "57%"}, "Tauc gap": {"bar": "missed, with an error in a change of 23%, against a bar of 9% and 39% for predicting no change", "least_change_taken_as_resolved": "26%"}, "mean bond length": {"bar": "missed, with an error in a change of 2.7% among films, against a bar of 2% and 22% for predicting no change", "least_change_taken_as_resolved": "4%"}, "mean coordination number": {"bar": "missed, with an error in a change of 13% (15% among films), against a bar of 10% and 69% for predicting no change", "least_change_taken_as_resolved": "17%"}}}, "atoms_in_the_cell": {"Ge": 9, "O": 72, "Si": 13, "Ti": 2, "W": 8}, "density_g_per_cm3": 3.564, "youngs_modulus_gpa": 48.764, "mean_coordination": 4.469, "mean_bond_length_angstrom": 1.755, "formation_energy_ev_per_atom": -2.412, "static_dielectric_constant": 6.032, "refractive_index": 1.639, "tauc_gap_ev": 4.427, "bulk_modulus_gpa": 26.291, "shear_modulus_gpa": 20.474, "electronic_dielectric_constant": 2.602, "hse06_gap_between_levels_at_gamma_ev": 4.328, "failures": [], "structure_from_the_learned_potential": {"cubic_cell_side_angstrom": 12.072, "positions_angstrom": {"Ge": [[7.223, 3.077, 6.294], [5.914, 7.652, 9.375], [8.672, 0.922, 4.721], [9.256, 9.799, 5.486], [4.059, 3.014, 10.995], [5.548, 0.288, 3.753], [9.917, 4.352, 10.183], [2.331, 4.316, 6.145], [9.83, 8.725, 2.478]], "O": [[10.407, 4.899, 8.605], [4.266, 7.142, 9.114], [10.542, 3.114, 1.508], [8.321, 1.735, 6.226], [6.965, 6.248, 9.754], [2.026, 7.629, 1.916], [11.59, 8.333, 11.98], [5.709, 10.623, 3.633], [2.493, 1.54, 1.749], [0.146, 1.616, 2.898], [9.636, 5.866, 4.502], [1.895, 6.176, 11.898], [2.338, 3.283, 11.466], [6.519, 8.384, 7.922], [1.715, 9.645, 11.865], [3.756, 9.996, 1.938], [9.881, 5.75, 11.34], [3.347, 5.436, 6.996], [3.481, 4.534, 9.924], [11.311, 3.976, 3.834], [8.22, 4.052, 10.308], [11.947, 6.47, 10.075], [3.049, 5.187, 1.955], [4.152, 3.156, 3.123], [4.727, 5.674, 3.909], [2.905, 2.647, 6.279], [0.72, 4.594, 6.746], [4.939, 0.806, 2.226], [8.923, 8.158, 11.586], [0.265, 1.693, 0.283], [10.141, 8.243, 9.282], [2.378, 4.641, 4.437], [1.796, 0.146, 10.273], [11.59, 11.017, 10.886], [5.538, 2.72, 6.21], [7.598, 9.343, 5.749], [5.196, 8.108, 2.963], [7.147, 0.937, 3.885], [5.244, 4.975, 8.37], [7.533, 3.675, 7.897], [5.753, 3.448, 10.466], [4.217, 10.816, 9.569], [0.081, 9.672, 8.547], [0.458, 5.551, 2.133], [0.175, 6.663, 4.607], [7.623, 4.304, 5.151], [1.978, 5.973, 9.026], [10.467, 2.861, 10.892], [4.217, 0.791, 7.561], [4.017, 1.502, 10.118], [0.181, 4.349, 11.912], [11.461, 0.464, 8.549], [10.155, 9.405, 6.911], [9.726, 1.86, 3.733], [11.718, 7.217, 7.467], [4.04, 8.027, 11.941], [9.412, 11.482, 5.094], [7.186, 6.516, 3.807], [8.186, 8.71, 1.961], [10.001, 8.92, 4.202], [0.584, 3.949, 9.371], [6.398, 8.701, 10.681], [6.693, 6.791, 0.625], [10.664, 9.997, 1.626], [7.9, 6.732, 6.318], [4.392, 0.707, 4.986], [10.522, 7.113, 2.311], [4.602, 2.769, 0.567], [0.823, 11.53, 1.434], [6.128, 9.699, 1.055], [5.58, 7.646, 5.52], [1.929, 11.48, 8.006]], "Si": [[5.308, 9.636, 2.438], [6.894, 8.029, 6.407], [3.598, 4.655, 3.381], [0.969, 1.058, 1.599], [5.645, 6.982, 4.033], [1.798, 6.044, 1.431], [10.945, 2.619, 3.014], [8.109, 5.836, 4.963], [4.003, 2.087, 1.892], [11.073, 8.605, 7.952], [11.411, 2.999, 0.128], [3.647, 5.681, 8.604], [4.248, 1.737, 6.241]], "Ti": [[0.07, 5.534, 8.17], [11.998, 10.296, 0.405]], "W": [[6.7, 4.459, 9.335], [7.259, 8.344, 0.281], [3.339, 0.11, 9.089], [11.259, 5.853, 3.516], [2.893, 8.821, 0.824], [10.603, 7.39, 10.859], [0.431, 11.392, 9.226], [1.579, 4.744, 10.615]]}}, "structure_relaxed_by_dft": {"cubic_cell_side_angstrom": 12.031, "positions_angstrom": {"Ge": [[7.101, 3.032, 6.304], [5.961, 7.689, 9.248], [8.576, 0.859, 4.645], [9.303, 9.824, 5.419], [3.933, 3.245, 11.055], [5.402, 0.051, 3.776], [9.881, 4.322, 10.126], [2.321, 4.194, 6.138], [9.897, 8.65, 2.44]], "O": [[10.427, 4.86, 8.561], [4.318, 7.206, 8.903], [10.514, 3.202, 1.495], [8.175, 1.681, 6.131], [7.012, 6.258, 9.554], [2.082, 7.571, 2.145], [11.553, 8.239, 11.952], [5.311, 10.348, 3.642], [2.427, 1.547, 2.001], [11.987, 1.488, 2.869], [9.614, 5.838, 4.503], [1.911, 6.476, 0.025], [2.354, 3.765, 11.704], [6.556, 8.517, 7.843], [1.686, 9.495, 11.676], [3.576, 9.654, 1.698], [9.791, 5.745, 11.238], [3.32, 5.366, 6.943], [3.391, 4.786, 9.944], [11.222, 3.87, 3.891], [8.187, 3.994, 10.246], [11.967, 6.418, 10.06], [3.14, 5.15, 2.002], [4.301, 3.083, 3.051], [4.745, 5.534, 4.066], [2.839, 2.516, 6.366], [0.715, 4.53, 6.734], [4.874, 0.638, 2.244], [8.923, 8.17, 11.487], [0.402, 1.887, 0.323], [10.17, 8.217, 9.196], [2.41, 4.413, 4.413], [1.749, 0.308, 10.248], [11.548, 10.964, 10.792], [5.43, 2.704, 6.015], [7.616, 9.427, 5.64], [5.082, 7.865, 2.875], [7.082, 0.462, 3.864], [5.17, 4.912, 8.371], [7.285, 3.406, 7.99], [5.646, 3.764, 10.713], [4.358, 11.208, 9.939], [0.181, 9.629, 8.489], [0.529, 5.364, 2.222], [0.22, 6.537, 4.664], [7.602, 4.344, 5.311], [1.942, 6.154, 8.903], [10.508, 2.872, 10.856], [4.337, 0.763, 7.587], [3.704, 2.009, 9.83], [0.096, 4.556, 11.838], [11.511, 0.418, 8.39], [10.175, 9.424, 6.86], [9.455, 1.895, 3.569], [11.697, 7.206, 7.369], [4.114, 7.884, 11.687], [9.537, 11.509, 5.058], [7.163, 6.457, 3.809], [8.253, 8.634, 1.893], [10.018, 8.878, 4.164], [0.756, 3.948, 9.378], [6.452, 8.677, 10.607], [6.716, 6.732, 0.575], [10.716, 9.943, 1.6], [7.924, 6.833, 6.288], [4.288, 0.584, 5.005], [10.594, 7.031, 2.319], [4.473, 2.403, 0.462], [0.855, 11.537, 1.282], [6.068, 9.562, 1.117], [5.588, 7.687, 5.469], [2.104, 11.372, 8.084]], "Si": [[5.053, 9.402, 2.374], [6.908, 8.126, 6.323], [3.672, 4.531, 3.403], [0.941, 1.086, 1.627], [5.609, 6.888, 4.043], [1.845, 6.028, 1.624], [10.793, 2.582, 2.985], [8.095, 5.845, 4.993], [3.987, 1.947, 1.913], [11.099, 8.611, 7.879], [11.427, 3.126, 0.142], [3.618, 5.742, 8.526], [4.211, 1.652, 6.229]], "Ti": [[0.083, 5.565, 8.089], [12.022, 10.247, 0.347]], "W": [[6.617, 4.451, 9.368], [7.227, 8.317, 0.281], [3.364, 0.31, 9.152], [11.248, 5.749, 3.558], [2.771, 8.416, 0.569], [10.521, 7.39, 10.806], [0.504, 11.359, 9.185], [1.487, 5.019, 10.564]]}}, "run_times": ["melt and quench on the learned potential PET-MAD-S 1.6 (with VASP's single points, to correct its pressure), 6 runs (100 to 104 atoms): 6,180 to 7,899 s each on 4 vCPUs (AMD EPYC).", "r²SCAN+rVV10 relaxation in VASP, 6 runs (100 to 104 atoms): 1,806 to 7,123 s each on 16 vCPUs (AMD EPYC).", "r²SCAN response to a field in VASP, 4 runs (100 to 104 atoms): 3,774 to 4,226 s each on 16 vCPUs (AMD EPYC).", "r²SCAN response to a field in VASP (again, by damped steps, as the Born charges had missed their sum rule), 3 runs (100 to 101 atoms): 2,995 to 5,984 s each on 16 vCPUs (AMD EPYC, Intel Xeon).", "r²SCAN+rVV10 force constants in VASP, 4 runs (100 to 104 atoms): 1,313 to 2,033 s each on 16 vCPUs (AMD EPYC, Intel Xeon).", "r²SCAN+rVV10 elastic constants in VASP, 6 runs (100 to 104 atoms): 2,608 to 3,882 s each on 16 vCPUs (AMD EPYC, Intel Xeon).", "HSE06 levels in VASP, 4 runs (100 to 104 atoms): 264 to 497 s each on 16 vCPUs (AMD EPYC, Intel Xeon).", "r²SCAN optical spectrum in VASP, 4 runs (100 to 104 atoms): 815 to 1,270 s each on 16 vCPUs (AMD EPYC, Intel Xeon)."]}